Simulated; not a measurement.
{"fragment": "CH3CH(CH)NCHCH", "formula": "C5H7N", "face": "NiSi(010)", "about": "Part of a network of reactions for the thermal atomic layer deposition of NiSi on itself. The slab was cut from the crystal at rev-vdW-DF2's lattice (a = 5.156, b = 3.364, c = 5.600 Å), and is 6.7 Å thick, with its lowest 40% of atoms held and Ni and Si outermost. In rev-vdW-DF2 its surface energy is 16% above that of the lowest face that was tried, (111), at chemical potentials midway between those of the film's equilibria with its two neighbouring solids. In rev-vdW-DF2's tests of this slab with Cl, CO and an adatom, a finer k-mesh than the energies' moved an energy of adsorption by up to 0.01 eV (0.9%), a wider cell (where the site was the same) by 0.05 eV (3.9%), and more held layers by 0.03 eV (2.3%), where the percentages are of those energies' mean size. Large adsorbates in the wide cell also shift the top atoms sideways, by up to 0.5 Å, which those tests don't cover. ", "method": "Plane-wave PAW DFT. rev-vdW-DF2 made the structures and vibrations, from starts that learned potentials proposed, and r²SCAN+rVV10, optB88-vdW and RPBE are single points on those structures. optB88-vdW is close kin to rev-vdW-DF2, so their agreement shows little, and RPBE has no dispersion, so it binds large fragments too weakly. A star marks what is adsorbed. Each fragment is alone in its cell on a clean face, where a film that grows is crowded and rough. Energies are electronic, with no zero-point energy unless they say so. The slab is Ni40Si40, with its lowest 32 atoms held, in a cell of 1.16 nm² by 25 Å, with a dipole correction. Its k-mesh is 2×2 shifted for structures and 3×3 shifted for energies, which are extrapolated from a Gaussian smearing of 0.2 eV. Each energy had a search for lower electronic states. rev-vdW-DF2's also tested for a magnet, and the other methods have spin only where it found one. Free molecules and solids were relaxed in rev-vdW-DF2 too, in cells and meshes of their own, and each method has one cutoff for them and the slab. Atoms count as bonded within 1.22 times the sum of their covalent radii plus 0.1 Å, and hollows of different stacking aren't told apart. Wavenumbers are with the slab held still, so by the reduced mass the stretch of a bond to one of its atoms is too low, by up to about half where that atom is much the lighter.", "search": "The learned potential PET-MAD relaxed 112 starts, which were made by docking it at random sites. It then tried 96 changes to the lowest. Another learned potential relaxed 144 more starts. DFT relaxed 5 of the proposed structures.", "known_errors": ["Against 9 binding energies of H, O and small molecules on Ru, Rh and Ir, derived from measurements, the mean absolute error was 0.33 eV (29% of the mean size) in rev-vdW-DF2, 0.49 (43%) in r²SCAN+rVV10, 0.33 (29%) in optB88-vdW and 0.29 (25%) in RPBE. In rev-vdW-DF2, all of them were too strong. RPBE's error is mostly that of NH₃ and two alkanes, which it binds too weakly or not at all. In rev-vdW-DF2, 7 differences between them of over 0.2 eV (0.61 on average) were 25% off, and 100% had the right sign. So rev-vdW-DF2 missed our pass mark (0.2 eV and 25%, with differences under 50% off and 85% right in sign). Trends between faces are barely tested. No measured case had a halogen, a precursor or a large ligand, or was on Mo or a compound.", "A random 75 early fragments were searched again, about three times as hard and from another seed. In rev-vdW-DF2 that found a state over 0.1 eV lower (3% of a mean formation energy) in 6 of them, by at most 0.8 eV. The larger ones among them had had about 50 to 65 starts on PET-MAD, where later ones have 112."], "first_starts_that_became_something_else_on_PET-MAD": {"cyclo[CH(CH3)CHN(CHCH)]*": 8, "CH3C(CH2)NCHCH*": 6, "cyclo[CH(CH3)CHCHCHN]*": 5, "cyclo[CHCHN(CH(CH)(CH3))]*": 1, "others": 5}, "formation_energy_eV": {"reaction": "5 CH4(g) + NH3(g) → CH3CH(CH)NCHCH* + 8 H2(g)", "rev-vdW-DF2": 4.08, "r²SCAN+rVV10": 4.42, "optB88-vdW": 4.04, "RPBE": 6.17, "range": "2.13 eV, 46% of their mean size (0.38 eV without RPBE)", "signs": "agree"}, "in_rev-vdW-DF2": {"bonded": "C to 1 Ni and 1 Si (×2); N to 1 Si", "bonds_to_the_slab_Å": {"C1–Si(s)": [1.84], "C1–Ni(s)": [2.26], "N5–Si(s)": [1.81], "C8–Si(s)": [1.93], "C8–Ni(s)": [2.09]}, "own_bonds_Å": {"C1–C3": 1.39, "C3–N5": 1.34, "N5–C6": 1.48, "C6–C8": 1.52, "C6–C10": 1.53}, "bader_charge_e": -2.16, "bader_charges_e": {"C1": -0.81, "C3": 0.47, "N5": -1.44, "C6": 0.35, "C8": -0.86, "C10": 0.02}, "work_function_eV": {"clean": 5.01, "with_it": 4.27}, "d_band_centre_of_the_bonded_atoms_when_clean_eV": -1.77, "largest_move_of_a_slab_atom_Å": 0.22, "poses_and_their_eV_above_it_on_the_structures_mesh": [["C to 1 Ni and 1 Si (×2); N to 1 Si", 0.0], ["C to 1 Si; N to 1 Si; C to 1 Ni and 1 Si", 0.03], ["C to 1 Si; N to 1 Si; C to 1 Ni and 1 Si", 0.05], ["C to 1 Ni and 1 Si (×2); N to 1 Si", 0.07], ["C to 1 Ni and 1 Si; N to 1 Ni; C to 2 Si", 0.27]], "structure_Å": "C1 0.00 0.00 1.62; H2 -0.69 -0.55 2.27; C3 0.53 1.16 2.17; H4 0.12 1.51 3.13; N5 1.50 1.94 1.67; C6 1.78 3.22 2.34; H7 0.89 3.48 2.94; C8 1.97 4.25 1.23; H9 2.35 5.19 1.65; C10 2.99 3.11 3.28; H11 3.89 2.82 2.71; H12 2.80 2.35 4.05; H13 3.17 4.07 3.77; Si(s) 0.26 -0.65 -0.08; Ni(s) -1.23 1.08 0.07; Si(s) 2.33 1.87 0.06; Si(s) 0.47 4.60 0.08; Ni(s) 3.59 3.75 0.00"}, "run_times": ["a search for a fragment's poses with the learned potential PET-MAD (93 atoms): 671 s on 16 vCPUs (AMD EPYC).", "relaxations with a learned potential, and not DFT (93 atoms): 26 s on one shared H100.", "rev-vdW-DF2 relaxation of a slab, 6 runs (80 to 93 atoms): 40 to 270 s each on 16 vCPUs (AMD EPYC, Intel Xeon).", "rev-vdW-DF2 single point on a slab, with a search for lower electronic states, 4 runs (80 to 93 atoms): 38 to 751 s each on 16 vCPUs (AMD EPYC, Intel Xeon).", "r²SCAN+rVV10 single point on a slab, with a search for lower electronic states, 2 runs (80 to 93 atoms): 320 to 477 s each on 16 vCPUs (Intel Xeon).", "optB88-vdW single point on a slab, with a search for lower electronic states, 2 runs (80 to 93 atoms): 35 to 187 s each on 16 vCPUs (AMD EPYC, Intel Xeon).", "RPBE single point on a slab, with a search for lower electronic states, 2 runs (80 to 93 atoms): 28 to 230 s each on 16 vCPUs (AMD EPYC, Intel Xeon).", "rev-vdW-DF2 force constants of an adsorbate by finite differences in the DFT code, 3 runs (93 atoms): 408 to 732 s each on 16 vCPUs (AMD EPYC, Intel Xeon)."]}